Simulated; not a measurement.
{"formula": "C6H12N2O7Te", "space_group": "P-1", "property": "band gap", "method": {"name": "HSE06, without phonons or spin–orbit coupling, but for the values that name the coupling", "program": "dft", "known_error": "In our tests on crystals of molecules or rare-gas atoms, HSE06's gap was 2 to 4.6 eV narrower than our G₀W₀'s and 3.8 narrower than one measured band gap, though 0.3 above one edge of absorption."}, "notes": ["The change that spin–orbit coupling makes to the gap is from HSE06 made self-consistent with it.", "Coordinates of k are in the reciprocal axes of the conventional cell."], "values": {"band_gap_eV": 4.24, "gap_type": "direct", "valence_top_at": "zone-boundary point k = (0, 0.5, 0)", "conduction_bottom_at": "zone-boundary point k = (0, 0.5, 0)", "least_direct_gap_eV": 4.24, "band_gap_with_spin_orbit_eV": 4.24, "least_direct_gap_with_spin_orbit_eV": 4.24}, "structure": {"cell": {"a": 6.999, "b": 7.384, "c": 10.518, "alpha": 70.26, "beta": 79.05, "gamma": 89.94}, "sites": [["C", "2i", 0.0522, 0.2431, 0.3615], ["C", "2i", 0.0602, 0.2734, 0.4841], ["C", "2i", 0.1089, 0.7694, 0.4139], ["C", "2i", 0.2478, 0.354, 0.4963], ["C", "2i", 0.2758, 0.8482, 0.5679], ["C", "2i", 0.2798, 0.8306, 0.4404], ["H", "2i", 0.0547, 0.4402, 0.8779], ["H", "2i", 0.0966, 0.8554, 0.7993], ["H", "2i", 0.1103, 0.7523, 0.3155], ["H", "2i", 0.1399, 0.0245, 0.0723], ["H", "2i", 0.1823, 0.2657, 0.2816], ["H", "2i", 0.1644, 0.3013, 0.7051], ["H", "2i", 0.3569, 0.4776, 0.9252], ["H", "2i", 0.3942, 0.4206, 0.6238], ["H", "2i", 0.3735, 0.548, 0.2139], ["H", "2i", 0.4054, 0.888, 0.5975], ["H", "2i", 0.4134, 0.8632, 0.3631], ["H", "2i", 0.4379, 0.0719, 0.1138], ["O", "2i", 0.0351, 0.6304, 0.154], ["O", "2i", 0.0747, 0.8832, 0.8915], ["O", "2i", 0.2296, 0.5346, 0.9387], ["O", "2i", 0.2633, 0.9579, 0.0727], ["O", "2i", 0.3772, 0.4266, 0.3905], ["O", "2i", 0.433, 0.6213, 0.1172], ["O", "2i", 0.4722, 0.8537, 0.8571], ["N", "2i", 0.1114, 0.8167, 0.6631], ["N", "2i", 0.2726, 0.3477, 0.62], ["Te", "2i", 0.2512, 0.7485, 0.0029]], "relaxed_in": "r²SCAN+rVV10", "starting_structure": "a measured one from the Crystallography Open Database"}, "ground_state": {"method": "r²SCAN+rVV10", "program": "dft", "energy_above_hull_meV_per_atom": 204, "band_gap_eV": 3.41, "band_gap_with_spin_orbit_eV": 3.41, "magnetic_order": "none"}, "notes_on_the_results": {"notes": ["The valence bands are as high at the zone-boundary point k = (0, 0.5, 0.5), to within 0.01 eV."]}, "run_times": {"this_property": ["HSE06 single point with band energies, 2 runs (56 atoms, 12 k-points): 19 s (bands at 4 k-points) and 36 s (bands at 1 k-point) on 16 vCPUs.", "HSE06+SOC single point with band energies (56 atoms, 12 k-points, bands at 1 k-point): 3.2 min on 32 vCPUs (Intel Xeon).", "Together these used 2.0 vCPU-hours."]}}